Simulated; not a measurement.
{"material": "amorphous Zr₀.₈Ca₀.₂O₁.₈ on GaN", "family": "amorphous insulators on GaN and silicon carbide", "design": {"channel": "GaN", "host": "Zr", "guest": "Ca", "share": 0.2, "nitrogen": 0}, "what": "one periodic stack of amorphous Zr₀.₈Ca₀.₂O₁.₈ and GaN(0001), with two interfaces", "formula": "Ca8Ga120Zr32H18N120O81", "method": "Quenched from the melt with the learned potential PET-MAD, and partly relaxed in r²SCAN with the channel's inner planes held. The barriers use this stack's line-up, HSE06 edges for the channel, and dielectric-dependent PBE0 edges for the vibrating glass. The channel is two mirrored halves, whose backs are capped with hydrogen and face each other across a gap.", "check_against_measurements": {"summary": "Barriers for holes were compared with 18 photoemission values from three groups, mostly of simple oxides on GaN. A change of insulator within one group's values was 0.63 eV off, against 1.03 eV for predicting no change, but among the metal oxides alone it was hardly better than predicting no change. Barriers for electrons failed the same check (1.6 eV off, no better than no change), and oxynitrides, the interface's own dipole and the other properties are unchecked.", "properties": {"barrier for holes": {"bar": "missed, with an error in a change of 0.63 eV, where 0.5 was allowed and predicting no change gives 1.03", "least_change_taken_as_resolved": "0.65 eV"}}, "failed": {"barrier for electrons": "an error in a change of 1.63 eV, against a bar of 0.50 and 1.60 for predicting no change"}}, "known_limit": "Against 12 measured cases on GaN and SiC, ten of this method's conduction edges were within about 0.8 eV, as often high as low. MgO's was about 3 eV too low, and that of an oxide of Al and Ti 1.5 eV too high. So a change in the barrier for electrons between insulators was no better than predicting none.", "caveats": ["By our own rule, a cell is partly crystallised if its cations' strongest Bragg peak is over half a perfect crystal's. Glassy ones have 0.15 to 0.4 of it, and some lie between.", "The hybrid's gaps of these glasses can miss those of real films by about 2 eV either way. Silica's is 9.9 eV against a measured 8.9 (Afanas'ev and Stesmans, 2000), and MgO's barriers on GaN are 2.3 eV for holes and 0.1 for electrons, against a measured 1.2 and 2.8 (Supardan and colleagues, 2019)."], "against_photoemission": "This very pair wasn't compared. In the check's ZrO₂ on GaN, the insulator's conduction edge over the channel's valence edge is 0.32 eV below one group's measured value, and the barrier for holes is 0.75 eV above one group's measured value. This design may miss by another amount.", "quench_ps": 14.1, "partly_crystallised": false, "strongest_bragg_peak_of_the_cations": 0.242, "barriers_ev": {"electrons": 1.171, "holes": 1.492}, "r2scan_gap_at_one_k_point_ev": 2.339, "largest_force_left_ev_angstrom": 0.051, "structure_from_learned_potential": {"lattice_angstrom": [[9.567, 5.524, 0.0], [-9.567, 5.524, 0.0], [0.0, 0.0, 47.407]], "sites_fractional": [["Ga", 0.9978, 0.498, 0.5904], ["Ga", 0.1642, 0.837, 0.5919], ["Ga", 0.9956, 0.0042, 0.591], ["Ga", 0.1645, 0.334, 0.5905], ["Ga", 0.3294, 0.6663, 0.5924], ["Ga", 0.3278, 0.1663, 0.5909], ["Ga", 0.4952, 0.4997, 0.5935], ["Ga", 0.6644, 0.8356, 0.5926], ["Ga", 0.4949, 0.0009, 0.5894], ["Ga", 0.6618, 0.3321, 0.5938], ["Ga", 0.8291, 0.664, 0.5905], ["Ga", 0.83, 0.166, 0.591], ["N", 0.165, 0.6703, 0.5787], ["N", 0.327, 1.0, 0.5773], ["N", 0.1644, 0.1685, 0.5774], ["N", 0.3314, 0.5015, 0.5783], ["N", 0.4955, 0.8327, 0.5784], ["N", 0.4962, 0.3342, 0.5792], ["N", 0.6624, 0.6653, 0.579], ["N", 0.8291, 0.9995, 0.5775], ["N", 0.664, 0.1682, 0.5783], ["N", 0.828, 0.4959, 0.5783], ["N", 0.996, 0.8347, 0.5787], ["N", 0.9984, 0.3333, 0.5775], ["Ga", 0.1672, 0.6676, 0.5373], ["Ga", 0.3321, 0.9998, 0.5365], ["Ga", 0.1666, 0.167, 0.5366], ["Ga", 0.3337, 0.5004, 0.5373], ["Ga", 0.4996, 0.8328, 0.5373], ["Ga", 0.5, 0.334, 0.5377], ["Ga", 0.6656, 0.6664, 0.5376], ["Ga", 0.8325, 0.9996, 0.5369], ["Ga", 0.6668, 0.1676, 0.5372], ["Ga", 0.8321, 0.4987, 0.5371], ["Ga", 0.9998, 0.8337, 0.5372], ["Ga", 0.9999, 0.3332, 0.5367], ["N", 0.0, 0.5, 0.5236], ["N", 0.1667, 0.8333, 0.5236], ["N", 0.0, 0.0, 0.5236], ["N", 0.1667, 0.3333, 0.5236], ["N", 0.3333, 0.6667, 0.5236], ["N", 0.3333, 0.1667, 0.5236], ["N", 0.5, 0.5, 0.5236], ["N", 0.6667, 0.8333, 0.5236], ["N", 0.5, 0.0, 0.5236], ["N", 0.6667, 0.3333, 0.5236], ["N", 0.8333, 0.6667, 0.5236], ["N", 0.8333, 0.1667, 0.5236], ["Ga", 0.0, 0.5, 0.4823], ["Ga", 0.1667, 0.8333, 0.4823], ["Ga", 0.0, 0.0, 0.4823], ["Ga", 0.1667, 0.3333, 0.4823], ["Ga", 0.3333, 0.6667, 0.4823], ["Ga", 0.3333, 0.1667, 0.4823], ["Ga", 0.5, 0.5, 0.4823], ["Ga", 0.6667, 0.8333, 0.4823], ["Ga", 0.5, 0.0, 0.4823], ["Ga", 0.6667, 0.3333, 0.4823], ["Ga", 0.8333, 0.6667, 0.4823], ["Ga", 0.8333, 0.1667, 0.4823], ["N", 0.1667, 0.6667, 0.4688], ["N", 0.3333, 1.0, 0.4688], ["N", 0.1667, 0.1667, 0.4688], ["N", 0.3333, 0.5, 0.4688], ["N", 0.5, 0.8333, 0.4688], ["N", 0.5, 0.3333, 0.4688], ["N", 0.6667, 0.6667, 0.4688], ["N", 0.8333, 1.0, 0.4688], ["N", 0.6667, 0.1667, 0.4688], ["N", 0.8333, 0.5, 0.4688], ["N", 0.0, 0.8333, 0.4688], ["N", 1.0, 0.3333, 0.4688], ["Ga", 0.1667, 0.6667, 0.4275], ["Ga", 0.3333, 1.0, 0.4275], ["Ga", 0.1667, 0.1667, 0.4275], ["Ga", 0.3333, 0.5, 0.4275], ["Ga", 0.5, 0.8333, 0.4275], ["Ga", 0.5, 0.3333, 0.4275], ["Ga", 0.6667, 0.6667, 0.4275], ["Ga", 0.8333, 1.0, 0.4275], ["Ga", 0.6667, 0.1667, 0.4275], ["Ga", 0.8333, 0.5, 0.4275], ["Ga", 0.0, 0.8333, 0.4275], ["Ga", 1.0, 0.3333, 0.4275], ["N", 0.0, 0.5, 0.414], ["N", 0.1667, 0.8333, 0.414], ["N", 0.0, 0.0, 0.414], ["N", 0.1667, 0.3333, 0.414], ["N", 0.3333, 0.6667, 0.414], ["N", 0.3333, 0.1667, 0.414], ["N", 0.5, 0.5, 0.414], ["N", 0.6667, 0.8333, 0.414], ["N", 0.5, 0.0, 0.414], ["N", 0.6667, 0.3333, 0.414], ["N", 0.8333, 0.6667, 0.414], ["N", 0.8333, 0.1667, 0.414], ["Ga", 0.0, 0.5, 0.3727], ["Ga", 0.1667, 0.8333, 0.3727], ["Ga", 0.0, 0.0, 0.3727], ["Ga", 0.1667, 0.3333, 0.3727], ["Ga", 0.3333, 0.6667, 0.3727], ["Ga", 0.3333, 0.1667, 0.3727], ["Ga", 0.5, 0.5, 0.3727], ["Ga", 0.6667, 0.8333, 0.3727], ["Ga", 0.5, 0.0, 0.3727], ["Ga", 0.6667, 0.3333, 0.3727], ["Ga", 0.8333, 0.6667, 0.3727], ["Ga", 0.8333, 0.1667, 0.3727], ["N", 0.1667, 0.6667, 0.3592], ["N", 0.3333, 1.0, 0.3592], ["N", 0.1667, 0.1667, 0.3592], ["N", 0.3333, 0.5, 0.3592], ["N", 0.5, 0.8333, 0.3592], ["N", 0.5, 0.3333, 0.3592], ["N", 0.6667, 0.6667, 0.3592], ["N", 0.8333, 1.0, 0.3592], ["N", 0.6667, 0.1667, 0.3592], ["N", 0.8333, 0.5, 0.3592], ["N", 0.0, 0.8333, 0.3592], ["N", 1.0, 0.3333, 0.3592], ["H", 0.3333, 1.0, 0.3377], ["H", 0.1667, 0.1667, 0.3377], ["H", 0.3333, 0.5, 0.3377], ["H", 0.5, 0.8333, 0.3377], ["H", 0.6667, 0.6667, 0.3377], ["H", 0.6667, 0.1667, 0.3377], ["H", 0.8333, 0.5, 0.3377], ["H", 0.0, 0.8333, 0.3377], ["H", 1.0, 0.3333, 0.3377], ["Ga", 0.0026, 0.4995, 0.0001], ["Ga", 0.1743, 0.8366, 0.9993], ["Ga", 0.0045, 0.998, 0.0007], ["Ga", 0.1703, 0.3356, 0.0001], ["Ga", 0.3383, 0.6717, 0.9997], ["Ga", 0.338, 0.169, 1.0], ["Ga", 0.5038, 0.5005, 0.001], ["Ga", 0.665, 0.8299, 0.002], ["Ga", 0.505, 0.0034, 0.9999], ["Ga", 0.6722, 0.3324, 0.9986], ["Ga", 0.8346, 0.6676, 0.0007], ["Ga", 0.8371, 0.1579, 0.9995], ["N", 0.1697, 0.6684, 0.0134], ["N", 0.3377, 0.0031, 0.0135], ["N", 0.1692, 0.1679, 0.0132], ["N", 0.3373, 0.5037, 0.0134], ["N", 0.501, 0.836, 0.0142], ["N", 0.5052, 0.3323, 0.0134], ["N", 0.6681, 0.6648, 0.0148], ["N", 0.8372, 0.9941, 0.0147], ["N", 0.6734, 0.1679, 0.0129], ["N", 0.8359, 0.4997, 0.0132], ["N", 0.0053, 0.8321, 0.0134], ["N", 0.001, 0.3306, 0.013], ["Ga", 0.1672, 0.6672, 0.0545], ["Ga", 0.3339, 0.0003, 0.0546], ["Ga", 0.167, 0.1669, 0.0546], ["Ga", 0.334, 0.501, 0.0546], ["Ga", 0.4997, 0.8337, 0.055], ["Ga", 0.501, 0.3329, 0.0545], ["Ga", 0.667, 0.6663, 0.0553], ["Ga", 0.8341, 0.9995, 0.0552], ["Ga", 0.6677, 0.1671, 0.0542], ["Ga", 0.8334, 0.4996, 0.0544], ["Ga", 0.0009, 0.8331, 0.0546], ["Ga", 0.9999, 0.3327, 0.0543], ["N", 0.0, 0.5, 0.0683], ["N", 0.1667, 0.8333, 0.0683], ["N", 0.0, 0.0, 0.0683], ["N", 0.1667, 0.3333, 0.0683], ["N", 0.3333, 0.6667, 0.0683], ["N", 0.3333, 0.1667, 0.0683], ["N", 0.5, 0.5, 0.0683], ["N", 0.6667, 0.8333, 0.0683], ["N", 0.5, 0.0, 0.0683], ["N", 0.6667, 0.3333, 0.0683], ["N", 0.8333, 0.6667, 0.0683], ["N", 0.8333, 0.1667, 0.0683], ["Ga", 0.0, 0.5, 0.1096], ["Ga", 0.1667, 0.8333, 0.1096], ["Ga", 0.0, 0.0, 0.1096], ["Ga", 0.1667, 0.3333, 0.1096], ["Ga", 0.3333, 0.6667, 0.1096], ["Ga", 0.3333, 0.1667, 0.1096], ["Ga", 0.5, 0.5, 0.1096], ["Ga", 0.6667, 0.8333, 0.1096], ["Ga", 0.5, 0.0, 0.1096], ["Ga", 0.6667, 0.3333, 0.1096], ["Ga", 0.8333, 0.6667, 0.1096], ["Ga", 0.8333, 0.1667, 0.1096], ["N", 0.1667, 0.6667, 0.1231], ["N", 0.3333, 1.0, 0.1231], ["N", 0.1667, 0.1667, 0.1231], ["N", 0.3333, 0.5, 0.1231], ["N", 0.5, 0.8333, 0.1231], ["N", 0.5, 0.3333, 0.1231], ["N", 0.6667, 0.6667, 0.1231], ["N", 0.8333, 1.0, 0.1231], ["N", 0.6667, 0.1667, 0.1231], ["N", 0.8333, 0.5, 0.1231], ["N", 0.0, 0.8333, 0.1231], ["N", 1.0, 0.3333, 0.1231], ["Ga", 0.1667, 0.6667, 0.1644], ["Ga", 0.3333, 1.0, 0.1644], ["Ga", 0.1667, 0.1667, 0.1644], ["Ga", 0.3333, 0.5, 0.1644], ["Ga", 0.5, 0.8333, 0.1644], ["Ga", 0.5, 0.3333, 0.1644], ["Ga", 0.6667, 0.6667, 0.1644], ["Ga", 0.8333, 1.0, 0.1644], ["Ga", 0.6667, 0.1667, 0.1644], ["Ga", 0.8333, 0.5, 0.1644], ["Ga", 0.0, 0.8333, 0.1644], ["Ga", 1.0, 0.3333, 0.1644], ["N", 0.0, 0.5, 0.1779], ["N", 0.1667, 0.8333, 0.1779], ["N", 0.0, 0.0, 0.1779], ["N", 0.1667, 0.3333, 0.1779], ["N", 0.3333, 0.6667, 0.1779], ["N", 0.3333, 0.1667, 0.1779], ["N", 0.5, 0.5, 0.1779], ["N", 0.6667, 0.8333, 0.1779], ["N", 0.5, 0.0, 0.1779], ["N", 0.6667, 0.3333, 0.1779], ["N", 0.8333, 0.6667, 0.1779], ["N", 0.8333, 0.1667, 0.1779], ["Ga", 0.0, 0.5, 0.2191], ["Ga", 0.1667, 0.8333, 0.2191], ["Ga", 0.0, 0.0, 0.2191], ["Ga", 0.1667, 0.3333, 0.2191], ["Ga", 0.3333, 0.6667, 0.2191], ["Ga", 0.3333, 0.1667, 0.2191], ["Ga", 0.5, 0.5, 0.2191], ["Ga", 0.6667, 0.8333, 0.2191], ["Ga", 0.5, 0.0, 0.2191], ["Ga", 0.6667, 0.3333, 0.2191], ["Ga", 0.8333, 0.6667, 0.2191], ["Ga", 0.8333, 0.1667, 0.2191], ["N", 0.1667, 0.6667, 0.2326], ["N", 0.3333, 1.0, 0.2326], ["N", 0.1667, 0.1667, 0.2326], ["N", 0.3333, 0.5, 0.2326], ["N", 0.5, 0.8333, 0.2326], ["N", 0.5, 0.3333, 0.2326], ["N", 0.6667, 0.6667, 0.2326], ["N", 0.8333, 1.0, 0.2326], ["N", 0.6667, 0.1667, 0.2326], ["N", 0.8333, 0.5, 0.2326], ["N", 0.0, 0.8333, 0.2326], ["N", 1.0, 0.3333, 0.2326], ["H", 0.3333, 1.0, 0.2542], ["H", 0.1667, 0.1667, 0.2542], ["H", 0.3333, 0.5, 0.2542], ["H", 0.5, 0.8333, 0.2542], ["H", 0.6667, 0.6667, 0.2542], ["H", 0.6667, 0.1667, 0.2542], ["H", 0.8333, 0.5, 0.2542], ["H", 0.0, 0.8333, 0.2542], ["H", 1.0, 0.3333, 0.2542], ["O", 0.0475, 0.8629, 0.9053], ["O", 0.3256, 0.6537, 0.6318], ["Zr", 0.8237, 0.6135, 0.8088], ["O", 0.2281, 0.6093, 0.8092], ["O", 0.948, 0.8085, 0.7372], ["Zr", 0.935, 0.3948, 0.715], ["Zr", 0.3341, 0.2033, 0.723], ["O", 0.5488, 0.8665, 0.7963], ["O", 0.8389, 0.4933, 0.7388], ["O", 0.1563, 0.9718, 0.8452], ["Zr", 0.8166, 0.9252, 0.9419], ["O", 0.884, 0.0778, 0.8004], ["O", 0.8402, 0.0569, 0.9104], ["O", 0.5535, 0.9197, 0.9083], ["Zr", 0.0428, 0.1763, 0.7668], ["Zr", 0.0174, 0.0171, 0.8283], ["Ca", 0.027, 0.2138, 0.8863], ["Zr", 0.1382, 0.0086, 0.6554], ["O", 0.6859, 0.3396, 0.9587], ["O", 0.3108, 0.1382, 0.6301], ["O", 0.1695, 0.3412, 0.6303], ["O", 0.338, 0.8335, 0.8526], ["O", 0.8504, 0.4359, 0.7948], ["O", 0.1915, 0.1789, 0.9128], ["O", 0.0451, 0.0999, 0.6805], ["O", 0.2991, 0.5551, 0.8566], ["Zr", 0.4818, 0.1506, 0.6523], ["O", 0.1335, 0.4276, 0.6817], ["Zr", 0.8655, 0.7314, 0.8815], ["O", 0.2732, 0.3246, 0.7532], ["O", 0.0443, 0.4165, 0.9041], ["O", 0.7475, 0.2366, 0.7346], ["Zr", 0.9896, 0.6513, 0.6494], ["O", 0.1214, 0.079, 0.7902], ["Zr", 0.9444, 0.9614, 0.7121], ["O", 0.0168, 0.0401, 0.6293], ["O", 0.8244, 0.5709, 0.9082], ["O", 0.5095, 0.4809, 0.9625], ["O", 0.6605, 0.8372, 0.6305], ["O", 0.3918, 0.4892, 0.8053], ["O", 0.4793, 0.5031, 0.6329], ["Zr", 0.8575, 0.6453, 0.7134], ["O", 0.27, 0.8008, 0.7709], ["Zr", 0.1803, 0.514, 0.938], ["Ca", 0.6774, 0.6816, 0.6543], ["Zr", 0.3469, 0.3486, 0.9343], ["O", 0.3332, 0.6896, 0.9603], ["O", 0.8562, 0.003, 0.7481], ["O", 0.0058, 0.978, 0.9605], ["O", 0.7306, 0.7678, 0.906], ["Zr", 0.1223, 0.5579, 0.8732], ["O", 0.368, 0.0567, 0.7448], ["O", 0.8323, 0.6486, 0.63], ["Zr", 0.5726, 0.7334, 0.7191], ["Zr", 0.6973, 0.0757, 0.7074], ["O", 0.5722, 0.7649, 0.8533], ["O", 0.3165, 0.1043, 0.6838], ["O", 0.1406, 0.8399, 0.6329], ["Zr", 0.706, 0.9374, 0.8779], ["O", 0.6467, 0.49, 0.7876], ["O", 0.1256, 0.081, 0.7333], ["O", 0.1975, 0.3665, 0.9614], ["O", 0.5072, 0.0114, 0.9611], ["Zr", 0.7385, 0.8864, 0.7829], ["Zr", 0.4156, 0.7435, 0.8296], ["Ca", 0.7025, 0.1543, 0.9345], ["Zr", 0.4741, 0.4902, 0.7687], ["O", 0.3982, 0.5892, 0.7406], ["O", 0.0706, 0.3556, 0.788], ["O", 0.3217, 0.1758, 0.9609], ["O", 0.7397, 0.9169, 0.6968], ["O", 0.8246, 0.6638, 0.9619], ["O", 0.5983, 0.1508, 0.7847], ["O", 0.1178, 0.2164, 0.8422], ["Zr", 0.6822, 0.3383, 0.766], ["O", 0.3328, 0.3633, 0.6966], ["O", 0.6264, 0.3096, 0.6324], ["O", 0.0168, 0.707, 0.7913], ["O", 0.2135, 0.6933, 0.9105], ["O", 0.3244, 0.4948, 0.9137], ["O", 0.0432, 0.6872, 0.8659], ["Zr", 0.209, 0.8829, 0.874], ["O", 0.8448, 0.8151, 0.8042], ["O", 0.5196, 0.4122, 0.9098], ["O", 0.5592, 0.9101, 0.7355], ["O", 0.456, 0.6658, 0.6831], ["Ca", 0.0114, 0.6783, 0.9372], ["O", 0.5184, 0.3475, 0.7444], ["Zr", 0.2282, 0.4308, 0.7209], ["O", 0.0243, 0.4036, 0.8452], ["Ca", 0.5008, 0.854, 0.6533], ["O", 0.8317, 0.1106, 0.9624], ["O", 0.8836, 0.9204, 0.8617], ["O", 0.0065, 0.5125, 0.6289], ["Ca", 0.4977, 0.574, 0.8823], ["O", 0.8492, 0.1757, 0.629], ["Zr", 0.1827, 0.0181, 0.935], ["Zr", 0.6778, 0.4954, 0.939], ["O", 0.0247, 0.5104, 0.9616], ["O", 0.0269, 0.2767, 0.7305], ["O", 0.7648, 0.1066, 0.8577], ["Zr", 0.3228, 0.5017, 0.6552], ["O", 0.5537, 0.0568, 0.6818], ["O", 0.1101, 0.5385, 0.7374], ["O", 0.1941, 0.8613, 0.96], ["O", 0.7679, 0.6067, 0.8481], ["Ca", 0.8312, 0.2398, 0.8197], ["Zr", 0.1929, 0.4062, 0.8234], ["Zr", 0.4592, 0.9615, 0.7652], ["O", 0.935, 0.5481, 0.6874], ["Ca", 0.1399, 0.9149, 0.7659], ["O", 0.324, 0.987, 0.9098], ["Zr", 0.9965, 0.2253, 0.6554], ["Zr", 0.0985, 0.5906, 0.779], ["O", 0.6523, 0.8167, 0.9638], ["Zr", 0.3901, 0.8638, 0.9332], ["O", 0.9756, 0.823, 0.6812], ["O", 0.8602, 0.2315, 0.6857], ["O", 0.4672, 0.0015, 0.6278], ["O", 0.641, 0.7044, 0.7588], ["O", 0.6837, 0.6404, 0.7027]]}, "structure_after_r2scan": {"lattice_angstrom": [[9.567, 5.524, 0.0], [-9.567, 5.524, 0.0], [0.0, 0.0, 47.407]], "sites_fractional": [["Ga", 0.9986, 0.4981, 0.5906], ["Ga", 0.1656, 0.837, 0.5921], ["Ga", 0.9972, 0.0043, 0.5913], ["Ga", 0.1654, 0.3342, 0.5908], ["Ga", 0.3305, 0.6665, 0.5927], ["Ga", 0.329, 0.1658, 0.591], ["Ga", 0.4953, 0.4988, 0.5935], ["Ga", 0.666, 0.8349, 0.5925], ["Ga", 0.4962, 0.0008, 0.5895], ["Ga", 0.663, 0.3323, 0.5937], ["Ga", 0.8305, 0.6641, 0.5907], ["Ga", 0.8309, 0.1658, 0.5911], ["N", 0.166, 0.6702, 0.5788], ["N", 0.3283, 0.9997, 0.5773], ["N", 0.1658, 0.1689, 0.5776], ["N", 0.3319, 0.5015, 0.5785], ["N", 0.4969, 0.8327, 0.5785], ["N", 0.4972, 0.3338, 0.5792], ["N", 0.6632, 0.6642, 0.5791], ["N", 0.8308, 0.9996, 0.5777], ["N", 0.6651, 0.1683, 0.5783], ["N", 0.8293, 0.4963, 0.5784], ["N", 0.9975, 0.8349, 0.5788], ["N", 0.9993, 0.3332, 0.5776], ["Ga", 0.1674, 0.6677, 0.5374], ["Ga", 0.3322, 0.9997, 0.5366], ["Ga", 0.1668, 0.1671, 0.5368], ["Ga", 0.3337, 0.5005, 0.5373], ["Ga", 0.4996, 0.8327, 0.5373], ["Ga", 0.5001, 0.334, 0.5377], ["Ga", 0.6657, 0.6662, 0.5376], ["Ga", 0.8328, 0.9997, 0.537], ["Ga", 0.667, 0.1677, 0.5372], ["Ga", 0.8322, 0.4988, 0.5372], ["Ga", 0.9999, 0.8338, 0.5373], ["Ga", 0.0001, 0.3332, 0.5368], ["N", 0.0, 0.5, 0.5236], ["N", 0.1667, 0.8333, 0.5236], ["N", 0.0, 0.0, 0.5236], ["N", 0.1667, 0.3333, 0.5236], ["N", 0.3333, 0.6667, 0.5236], ["N", 0.3333, 0.1667, 0.5236], ["N", 0.5, 0.5, 0.5236], ["N", 0.6667, 0.8333, 0.5236], ["N", 0.5, 0.0, 0.5236], ["N", 0.6667, 0.3333, 0.5236], ["N", 0.8333, 0.6667, 0.5236], ["N", 0.8333, 0.1667, 0.5236], ["Ga", 0.0, 0.5, 0.4823], ["Ga", 0.1667, 0.8333, 0.4823], ["Ga", 0.0, 0.0, 0.4823], ["Ga", 0.1667, 0.3333, 0.4823], ["Ga", 0.3333, 0.6667, 0.4823], ["Ga", 0.3333, 0.1667, 0.4823], ["Ga", 0.5, 0.5, 0.4823], ["Ga", 0.6667, 0.8333, 0.4823], ["Ga", 0.5, 0.0, 0.4823], ["Ga", 0.6667, 0.3333, 0.4823], ["Ga", 0.8333, 0.6667, 0.4823], ["Ga", 0.8333, 0.1667, 0.4823], ["N", 0.1667, 0.6667, 0.4688], ["N", 0.3333, 1.0, 0.4688], ["N", 0.1667, 0.1667, 0.4688], ["N", 0.3333, 0.5, 0.4688], ["N", 0.5, 0.8333, 0.4688], ["N", 0.5, 0.3333, 0.4688], ["N", 0.6667, 0.6667, 0.4688], ["N", 0.8333, 1.0, 0.4688], ["N", 0.6667, 0.1667, 0.4688], ["N", 0.8333, 0.5, 0.4688], ["N", 0.0, 0.8333, 0.4688], ["N", 1.0, 0.3333, 0.4688], ["Ga", 0.1667, 0.6667, 0.4275], ["Ga", 0.3333, 1.0, 0.4275], ["Ga", 0.1667, 0.1667, 0.4275], ["Ga", 0.3333, 0.5, 0.4275], ["Ga", 0.5, 0.8333, 0.4275], ["Ga", 0.5, 0.3333, 0.4275], ["Ga", 0.6667, 0.6667, 0.4275], ["Ga", 0.8333, 1.0, 0.4275], ["Ga", 0.6667, 0.1667, 0.4275], ["Ga", 0.8333, 0.5, 0.4275], ["Ga", 0.0, 0.8333, 0.4275], ["Ga", 1.0, 0.3333, 0.4275], ["N", 0.0, 0.5, 0.414], ["N", 0.1667, 0.8333, 0.414], ["N", 0.0, 0.0, 0.414], ["N", 0.1667, 0.3333, 0.414], ["N", 0.3333, 0.6667, 0.414], ["N", 0.3333, 0.1667, 0.414], ["N", 0.5, 0.5, 0.414], ["N", 0.6667, 0.8333, 0.414], ["N", 0.5, 0.0, 0.414], ["N", 0.6667, 0.3333, 0.414], ["N", 0.8333, 0.6667, 0.414], ["N", 0.8333, 0.1667, 0.414], ["Ga", 0.0, 0.5, 0.3727], ["Ga", 0.1667, 0.8333, 0.3727], ["Ga", 0.0, 0.0, 0.3727], ["Ga", 0.1667, 0.3333, 0.3727], ["Ga", 0.3333, 0.6667, 0.3727], ["Ga", 0.3333, 0.1667, 0.3727], ["Ga", 0.5, 0.5, 0.3727], ["Ga", 0.6667, 0.8333, 0.3727], ["Ga", 0.5, 0.0, 0.3727], ["Ga", 0.6667, 0.3333, 0.3727], ["Ga", 0.8333, 0.6667, 0.3727], ["Ga", 0.8333, 0.1667, 0.3727], ["N", 0.1667, 0.6667, 0.3592], ["N", 0.3333, 1.0, 0.3592], ["N", 0.1667, 0.1667, 0.3592], ["N", 0.3333, 0.5, 0.3592], ["N", 0.5, 0.8333, 0.3592], ["N", 0.5, 0.3333, 0.3592], ["N", 0.6667, 0.6667, 0.3592], ["N", 0.8333, 1.0, 0.3592], ["N", 0.6667, 0.1667, 0.3592], ["N", 0.8333, 0.5, 0.3592], ["N", 0.0, 0.8333, 0.3592], ["N", 1.0, 0.3333, 0.3592], ["H", 0.3333, 1.0, 0.3377], ["H", 0.1667, 0.1667, 0.3377], ["H", 0.3333, 0.5, 0.3377], ["H", 0.5, 0.8333, 0.3377], ["H", 0.6667, 0.6667, 0.3377], ["H", 0.6667, 0.1667, 0.3377], ["H", 0.8333, 0.5, 0.3377], ["H", 0.0, 0.8333, 0.3377], ["H", 1.0, 0.3333, 0.3377], ["Ga", 0.0017, 0.4996, 0.0004], ["Ga", 0.1727, 0.836, 0.9993], ["Ga", 0.003, 0.9975, 0.0003], ["Ga", 0.1693, 0.3353, 0.0004], ["Ga", 0.3372, 0.6713, 0.9999], ["Ga", 0.3369, 0.1685, 1.0], ["Ga", 0.5027, 0.5002, 0.0011], ["Ga", 0.6648, 0.8298, 0.0016], ["Ga", 0.5039, 0.0031, 0.9998], ["Ga", 0.6712, 0.3327, 0.9988], ["Ga", 0.8339, 0.6668, 0.0009], ["Ga", 0.8358, 0.1588, 0.9995], ["N", 0.1692, 0.6685, 0.0135], ["N", 0.3368, 0.0027, 0.0134], ["N", 0.1682, 0.1672, 0.0131], ["N", 0.3365, 0.5035, 0.0135], ["N", 0.501, 0.836, 0.014], ["N", 0.5041, 0.332, 0.0134], ["N", 0.6674, 0.665, 0.0146], ["N", 0.8365, 0.9947, 0.0144], ["N", 0.6722, 0.1679, 0.0128], ["N", 0.8349, 0.499, 0.0135], ["N", 0.0044, 0.8324, 0.0133], ["N", 0.0002, 0.3306, 0.013], ["Ga", 0.1671, 0.6673, 0.0545], ["Ga", 0.3338, 0.0003, 0.0545], ["Ga", 0.1667, 0.1667, 0.0545], ["Ga", 0.3339, 0.501, 0.0547], ["Ga", 0.4998, 0.8338, 0.0549], ["Ga", 0.5009, 0.3329, 0.0545], ["Ga", 0.6669, 0.6665, 0.0552], ["Ga", 0.834, 0.9995, 0.055], ["Ga", 0.6675, 0.1672, 0.0542], ["Ga", 0.8332, 0.4995, 0.0545], ["Ga", 0.0008, 0.8332, 0.0546], ["Ga", 0.9997, 0.3327, 0.0544], ["N", 0.0, 0.5, 0.0683], ["N", 0.1667, 0.8333, 0.0683], ["N", 0.0, 0.0, 0.0683], ["N", 0.1667, 0.3333, 0.0683], ["N", 0.3333, 0.6667, 0.0683], ["N", 0.3333, 0.1667, 0.0683], ["N", 0.5, 0.5, 0.0683], ["N", 0.6667, 0.8333, 0.0683], ["N", 0.5, 0.0, 0.0683], ["N", 0.6667, 0.3333, 0.0683], ["N", 0.8333, 0.6667, 0.0683], ["N", 0.8333, 0.1667, 0.0683], ["Ga", 0.0, 0.5, 0.1096], ["Ga", 0.1667, 0.8333, 0.1096], ["Ga", 0.0, 0.0, 0.1096], ["Ga", 0.1667, 0.3333, 0.1096], ["Ga", 0.3333, 0.6667, 0.1096], ["Ga", 0.3333, 0.1667, 0.1096], ["Ga", 0.5, 0.5, 0.1096], ["Ga", 0.6667, 0.8333, 0.1096], ["Ga", 0.5, 0.0, 0.1096], ["Ga", 0.6667, 0.3333, 0.1096], ["Ga", 0.8333, 0.6667, 0.1096], ["Ga", 0.8333, 0.1667, 0.1096], ["N", 0.1667, 0.6667, 0.1231], ["N", 0.3333, 1.0, 0.1231], ["N", 0.1667, 0.1667, 0.1231], ["N", 0.3333, 0.5, 0.1231], ["N", 0.5, 0.8333, 0.1231], ["N", 0.5, 0.3333, 0.1231], ["N", 0.6667, 0.6667, 0.1231], ["N", 0.8333, 1.0, 0.1231], ["N", 0.6667, 0.1667, 0.1231], ["N", 0.8333, 0.5, 0.1231], ["N", 0.0, 0.8333, 0.1231], ["N", 1.0, 0.3333, 0.1231], ["Ga", 0.1667, 0.6667, 0.1644], ["Ga", 0.3333, 1.0, 0.1644], ["Ga", 0.1667, 0.1667, 0.1644], ["Ga", 0.3333, 0.5, 0.1644], ["Ga", 0.5, 0.8333, 0.1644], ["Ga", 0.5, 0.3333, 0.1644], ["Ga", 0.6667, 0.6667, 0.1644], ["Ga", 0.8333, 1.0, 0.1644], ["Ga", 0.6667, 0.1667, 0.1644], ["Ga", 0.8333, 0.5, 0.1644], ["Ga", 0.0, 0.8333, 0.1644], ["Ga", 1.0, 0.3333, 0.1644], ["N", 0.0, 0.5, 0.1779], ["N", 0.1667, 0.8333, 0.1779], ["N", 0.0, 0.0, 0.1779], ["N", 0.1667, 0.3333, 0.1779], ["N", 0.3333, 0.6667, 0.1779], ["N", 0.3333, 0.1667, 0.1779], ["N", 0.5, 0.5, 0.1779], ["N", 0.6667, 0.8333, 0.1779], ["N", 0.5, 0.0, 0.1779], ["N", 0.6667, 0.3333, 0.1779], ["N", 0.8333, 0.6667, 0.1779], ["N", 0.8333, 0.1667, 0.1779], ["Ga", 0.0, 0.5, 0.2191], ["Ga", 0.1667, 0.8333, 0.2191], ["Ga", 0.0, 0.0, 0.2191], ["Ga", 0.1667, 0.3333, 0.2191], ["Ga", 0.3333, 0.6667, 0.2191], ["Ga", 0.3333, 0.1667, 0.2191], ["Ga", 0.5, 0.5, 0.2191], ["Ga", 0.6667, 0.8333, 0.2191], ["Ga", 0.5, 0.0, 0.2191], ["Ga", 0.6667, 0.3333, 0.2191], ["Ga", 0.8333, 0.6667, 0.2191], ["Ga", 0.8333, 0.1667, 0.2191], ["N", 0.1667, 0.6667, 0.2326], ["N", 0.3333, 1.0, 0.2326], ["N", 0.1667, 0.1667, 0.2326], ["N", 0.3333, 0.5, 0.2326], ["N", 0.5, 0.8333, 0.2326], ["N", 0.5, 0.3333, 0.2326], ["N", 0.6667, 0.6667, 0.2326], ["N", 0.8333, 1.0, 0.2326], ["N", 0.6667, 0.1667, 0.2326], ["N", 0.8333, 0.5, 0.2326], ["N", 0.0, 0.8333, 0.2326], ["N", 1.0, 0.3333, 0.2326], ["H", 0.3333, 1.0, 0.2542], ["H", 0.1667, 0.1667, 0.2542], ["H", 0.3333, 0.5, 0.2542], ["H", 0.5, 0.8333, 0.2542], ["H", 0.6667, 0.6667, 0.2542], ["H", 0.6667, 0.1667, 0.2542], ["H", 0.8333, 0.5, 0.2542], ["H", 0.0, 0.8333, 0.2542], ["H", 1.0, 0.3333, 0.2542], ["O", 0.0468, 0.8624, 0.9052], ["O", 0.3294, 0.6564, 0.6321], ["Zr", 0.8264, 0.6194, 0.8087], ["O", 0.2054, 0.6039, 0.8132], ["O", 0.9543, 0.8142, 0.7372], ["Zr", 0.9425, 0.3995, 0.715], ["Zr", 0.3406, 0.2072, 0.7231], ["O", 0.5518, 0.8676, 0.7962], ["O", 0.8468, 0.4993, 0.7392], ["O", 0.1484, 0.96, 0.8454], ["Zr", 0.8159, 0.9366, 0.9412], ["O", 0.8874, 0.0811, 0.8006], ["O", 0.8349, 0.0663, 0.909], ["O", 0.5494, 0.915, 0.9083], ["Zr", 0.0473, 0.1788, 0.7671], ["Zr", 0.0199, 0.0172, 0.8285], ["Ca", 0.0311, 0.217, 0.8864], ["Zr", 0.1433, 0.011, 0.6557], ["O", 0.6819, 0.3387, 0.9587], ["O", 0.315, 0.1384, 0.63], ["O", 0.1696, 0.3437, 0.6306], ["O", 0.3377, 0.8276, 0.8521], ["O", 0.8576, 0.4426, 0.7946], ["O", 0.1884, 0.1767, 0.9131], ["O", 0.0524, 0.1046, 0.6805], ["O", 0.299, 0.5492, 0.857], ["Zr", 0.4872, 0.1523, 0.6523], ["O", 0.1387, 0.4331, 0.6825], ["Zr", 0.8654, 0.7399, 0.882], ["O", 0.2799, 0.3294, 0.7542], ["O", 0.0399, 0.4171, 0.9048], ["O", 0.7529, 0.2429, 0.7341], ["Zr", 0.9934, 0.6531, 0.6495], ["O", 0.123, 0.0785, 0.7902], ["Zr", 0.9513, 0.9663, 0.7121], ["O", 0.0201, 0.041, 0.6296], ["O", 0.8184, 0.576, 0.9079], ["O", 0.5069, 0.4818, 0.9626], ["O", 0.6627, 0.8331, 0.6304], ["O", 0.3953, 0.5176, 0.8047], ["O", 0.4775, 0.5009, 0.6329], ["Zr", 0.8648, 0.6502, 0.7137], ["O", 0.2779, 0.8019, 0.773], ["Zr", 0.176, 0.5117, 0.9385], ["Ca", 0.6755, 0.6754, 0.6543], ["Zr", 0.3431, 0.3462, 0.9347], ["O", 0.3308, 0.6878, 0.9605], ["O", 0.8624, 0.0068, 0.7481], ["O", 0.0015, 0.9791, 0.96], ["O", 0.7298, 0.7751, 0.9055], ["Zr", 0.1225, 0.5539, 0.8732], ["O", 0.3748, 0.0605, 0.7453], ["O", 0.836, 0.6509, 0.6302], ["Zr", 0.5798, 0.7374, 0.719], ["Zr", 0.7025, 0.0796, 0.7077], ["O", 0.5681, 0.7633, 0.8531], ["O", 0.3236, 0.1089, 0.6839], ["O", 0.1443, 0.8412, 0.6329], ["Zr", 0.6991, 0.9407, 0.8769], ["O", 0.6454, 0.4887, 0.7888], ["O", 0.1329, 0.0856, 0.7333], ["O", 0.1937, 0.3641, 0.9617], ["O", 0.5055, 0.0104, 0.961], ["Zr", 0.7423, 0.892, 0.7829], ["Zr", 0.4132, 0.7352, 0.8281], ["Ca", 0.6986, 0.1585, 0.9338], ["Zr", 0.4792, 0.4979, 0.7693], ["O", 0.4054, 0.5933, 0.7404], ["O", 0.0737, 0.3565, 0.7882], ["O", 0.3201, 0.1737, 0.9608], ["O", 0.7458, 0.9214, 0.697], ["O", 0.8243, 0.6583, 0.9623], ["O", 0.6077, 0.1569, 0.7846], ["O", 0.1273, 0.2161, 0.8423], ["Zr", 0.686, 0.3428, 0.7657], ["O", 0.3368, 0.3668, 0.697], ["O", 0.6311, 0.3123, 0.6324], ["O", 0.0182, 0.7126, 0.7905], ["O", 0.2137, 0.6919, 0.9104], ["O", 0.3162, 0.4891, 0.9138], ["O", 0.0439, 0.6821, 0.8667], ["Zr", 0.211, 0.8762, 0.8738], ["O", 0.8455, 0.8185, 0.8044], ["O", 0.5155, 0.4131, 0.9102], ["O", 0.5653, 0.9137, 0.7358], ["O", 0.4621, 0.6679, 0.6831], ["Ca", 0.0072, 0.6746, 0.9365], ["O", 0.5257, 0.3545, 0.7438], ["Zr", 0.2332, 0.4341, 0.7216], ["O", 0.0224, 0.3879, 0.8472], ["Ca", 0.5078, 0.8564, 0.6534], ["O", 0.8275, 0.1138, 0.9621], ["O", 0.8833, 0.9318, 0.8617], ["O", 0.0079, 0.5133, 0.6291], ["Ca", 0.496, 0.5817, 0.8844], ["O", 0.8488, 0.1732, 0.6291], ["Zr", 0.1807, 0.0155, 0.9349], ["Zr", 0.6747, 0.4958, 0.9393], ["O", 0.021, 0.5092, 0.9619], ["O", 0.032, 0.2788, 0.7307], ["O", 0.7357, 0.0992, 0.8555], ["Zr", 0.3236, 0.5032, 0.6556], ["O", 0.5596, 0.0592, 0.6818], ["O", 0.1145, 0.5392, 0.7383], ["O", 0.1894, 0.8582, 0.9599], ["O", 0.7768, 0.6175, 0.8479], ["Ca", 0.826, 0.2386, 0.8195], ["Zr", 0.1916, 0.4044, 0.8241], ["Zr", 0.464, 0.9628, 0.766], ["O", 0.9408, 0.5526, 0.6876], ["Ca", 0.1471, 0.918, 0.7658], ["O", 0.322, 0.9842, 0.9099], ["Zr", 0.9971, 0.2242, 0.6552], ["Zr", 0.0924, 0.5875, 0.7801], ["O", 0.6553, 0.8187, 0.9633], ["Zr", 0.3878, 0.8615, 0.9335], ["O", 0.9864, 0.829, 0.6815], ["O", 0.8663, 0.2336, 0.6859], ["O", 0.4723, 0.0027, 0.6279], ["O", 0.6476, 0.7079, 0.7587], ["O", 0.6922, 0.647, 0.7027]]}, "definitions": "The barrier for holes is the channel's valence edge less the insulator's, and that for electrons is the insulator's conduction edge less the channel's. By our own rule, the glass's valence edge passes over one filled level for every 20 anions, which in oxides usually puts it 0.2 to 0.7 eV under the highest, and with nitrogen can put it further. Its conduction edge passes over up to as many empty levels that are spread over fewer than ten atoms.", "run_times": ["r²SCAN and HSE06 on the channel's crystal (4 atoms): 11 s on 16 vCPUs (Intel Xeon).", "melt, quench and vibrations of the glass with PET-MAD, 6 runs (98 atoms): 1,842 to 2,009 s each on 4 vCPUs (AMD EPYC).", "r²SCAN relaxation of the glass in the DFT code, 6 runs (98 atoms): 168 to 707 s each on 16 vCPUs (AMD EPYC, Intel Xeon).", "levels of the glass in the DFT code, once with HSE06 and twice with dielectric-dependent PBE0, 6 runs (98 atoms): 200 to 255 s each on 16 vCPUs (AMD EPYC).", "melt and quench of the insulator on the channel with PET-MAD, 10 runs (289 atoms): 650 to 1,430 s each on 16 vCPUs (AMD EPYC, Intel Xeon).", "r²SCAN relaxation of the stack in the DFT code, 10 runs (379 atoms): 449 to 1,597 s each on 16 vCPUs (AMD EPYC, Intel Xeon)."]}